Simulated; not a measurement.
{"formula": "AcMnOTe2", "space_group": "C2/m", "property": "band gap", "method": {"name": "HSE06, without phonons or spin–orbit coupling", "program": "dft", "known_error": "In our tests HSE06 left no gap in two magnets that are measured to have one of about 1 eV or more."}, "notes": ["The calculation keeps the crystal's symmetry, so it could miss a gap that needs orbitals or charges to order, or atoms to pair.", "The remaining notes are on the crystal's structure and ground state.", "r²SCAN can give a metal moments that are too large, or that the real one lacks, and can choose the wrong order."], "values": {"band_gap_eV": 0.0}, "structure": {"cell": {"a": 12.326, "b": 4.241, "c": 9.363, "beta": 91.44}, "sites": [["Mn", "2a", 0, 0, 0], ["Mn", "2d", 0, 0.5, 0.5], ["Ac", "4i", 0.2259, 0, 0.6724], ["O", "4i", 0.3328, 0, 0.4479], ["Te", "4i", 0.0474, 0, 0.2936], ["Te", "4i", 0.3559, 0, 0.0284]], "relaxed_in": "r²SCAN", "starting_structure": "a guess, made by putting other elements into another crystal's structure, and relaxing or resizing it with learned potentials"}, "ground_state": {"method": "r²SCAN", "program": "dft", "energy_above_hull_meV_per_atom": 41, "band_gap_eV": 0.0, "band_gap_with_spin_orbit_eV": 0.0, "magnetic_order": "ferromagnetic"}, "notes_on_the_results": {"notes": ["Neither spin has a gap at the Fermi level in HSE06."]}, "run_times": {"this_property": ["HSE06 single point with band energies, 2 runs (10 atoms, 60 k-points, bands at 10 k-points, spin-polarised): 91 to 94 s each on 32 vCPUs (Intel Xeon).", "PBEsol+U single point, 2 runs (10 atoms, 12 k-points, spin-polarised): 19 to 20 s each on 4 vCPUs (Intel Xeon).", "PBEsol+U search for the lowest filling of the orbitals (10 atoms, 12 k-points, spin-polarised, light settings): 33 s on 4 vCPUs (Intel Xeon).", "Together these used 1.7 vCPU-hours."]}}